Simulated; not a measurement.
{"step": "MoOCl3* + SiH3* → MoOCl2* + SiH3Cl*", "face": "Mo(110)", "about": "Part of a network of reactions for the thermal atomic layer deposition of Mo on itself. The slab was cut from the crystal at rev-vdW-DF2's lattice (a = 3.149 Å), and is 6.7 Å thick, with its lowest 50% of atoms held. In rev-vdW-DF2's tests of this slab with Cl, CO and an adatom, a finer k-mesh than the energies' moved an energy of adsorption by up to 0.03 eV (1.5%), a wider cell (where the site was the same) by 0.02 eV (0.8%), and more held layers by 0.02 eV (0.9%), where the percentages are of those energies' mean size. ", "method": "Plane-wave PAW DFT in our DFT code. rev-vdW-DF2 made the structures and vibrations, from starts that learned potentials proposed, and r²SCAN+rVV10, optB88-vdW and RPBE are single points on those structures. optB88-vdW is close kin to rev-vdW-DF2, so their agreement shows little, and RPBE has no dispersion, so it binds large fragments too weakly. A star marks what is adsorbed. Each fragment is alone in its cell on a clean face, where a film that grows is crowded and rough. Energies are electronic, with no zero-point energy unless they say so. The slab is Mo64, with its lowest 32 atoms held, in a cell of 1.12 nm² by 22.5 Å, with a dipole correction. Its k-mesh is 2×2 shifted for structures and 3×3 for energies, which are extrapolated from a Gaussian smearing of 0.2 eV. Each energy had a search for lower electronic states. rev-vdW-DF2's also tested for a magnet, and the other methods have spin only where it found one. Reactants and products are each at their lowest found, and apart, from runs that aren't among those timed here. For a metal complex that any cycle doses, a whole silane, H2, O2, O3 and N2O, that is only among the forms in which it lands from the gas.", "search": "The learned potential PET-MAD began 36 scans and 80 guesses with the bonds half made, and refined the lowest.", "known_errors": ["Against 9 binding energies of H, O and small molecules on Ru, Rh and Ir, derived from measurements, the mean absolute error was 0.33 eV (29% of the mean size) in rev-vdW-DF2, 0.49 (43%) in r²SCAN+rVV10, 0.33 (29%) in optB88-vdW and 0.29 (25%) in RPBE. In rev-vdW-DF2, all of them were too strong. RPBE's error is mostly that of NH₃ and two alkanes, which it binds too weakly or not at all. In rev-vdW-DF2, 7 differences between them of over 0.2 eV (0.61 on average) were 25% off, and 100% had the right sign. So rev-vdW-DF2 missed our pass mark (0.2 eV and 25%, with differences under 50% off and 85% right in sign). Trends between faces are barely tested. No measured case had a halogen, a precursor or a large ligand, or was on Mo or a compound.", "In all 26 whole reactions that were checked against tabulated enthalpies (of metal halides, carbonyls and RuO₄), all four methods put the way from the gaseous precursor to the film too far uphill, by a mean 1.6 to 1.9 eV a molecule (47% to 57% of the mean size). Their spread doesn't show this error, and how it's shared among the steps is unknown.", "A random 162 steps were searched again on PET-MAD alone, about three times as hard and from another seed. In rev-vdW-DF2 its top was over 0.1 eV lower (about 14% of a typical barrier) in 24, and that much higher in 11. Only 10 of the lower ones were converged saddles that lead to the products, and those were at most 0.5 eV lower.", "As a test of the program alone, VASP made r²SCAN+rVV10 single points on the same structures for 1099 steps of smaller fragments without spin. Its barriers differed from our DFT code's by a mean 0.004 eV (0.6% of their mean size), and by at most 0.03."], "outcome": "Its barrier is unknown, which doesn't show that the step is slow. The search with the potential found no path from these reactants to these products.", "reaction_energy_eV": {"rev-vdW-DF2": 0.63, "r²SCAN+rVV10": 0.74, "optB88-vdW": 0.61, "RPBE": 0.18, "range": "0.56 eV, 104% of their mean size (0.13 eV without RPBE)", "signs": "agree"}, "run_times": ["a search for a fragment's poses with the learned potential PET-MAD (69 atoms): 358 s on 16 vCPUs (AMD EPYC).", "a search for a step's saddles with the learned potential PET-MAD (73 atoms): 1,472 s on 16 vCPUs (AMD EPYC)."]}